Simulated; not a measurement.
{"material": "amorphous SiO₂/largely crystalline HfO₂ with an oxide layer of W, at 3.6×10¹⁴ cations/cm²", "family": "thinner and thicker dipole layers between amorphous silica and largely crystalline hafnia", "design": {"dopant": "W", "codopant": null, "share": 50, "cations": 4}, "added_cations_1e14_per_cm2": {"W": 3.63}, "method": "Learned potentials made this structure. NEP89 quenched the two films, and PET-MAD relaxed them, and then, with every mass set to 25 u, melted the middle of the stack at 5000 K, held it at 3200 K for 4.5 ps, cooled it to 1400 K in 9 ps and then to 100 K, and relaxed it. r²SCAN at 500 eV (PAW, Γ point, dipole correction) then relaxed it for up to 12 steps, towards 0.12 eV/Å. Atoms tagged 0 stayed where the potentials put them, and those tagged 2 moved as one body. The undoped stacks' and crystalline oxides' values were calculated beforehand in the DFT code, with the same PAW files. A threshold shift is the vacuum step of a blank, which is the same stack with a layer of HfO₂, less this stack's. The blank's layer has as many cations as this one. What HSE06 adds to the blank is taken from a blank with eight. No cell was tested for whether bonds still join the silica to the hafnia.", "check_against_measurements": "At this dose the method failed its check. With La, Al and Y, mean shifts from the blank were 0.165 V off, where predicting no shift gives 0.166, though the three came out in the measured order. From the stack with no layer, which wasn't the check's zero, they were 0.05 V off. The measured values were interpolated or scaled from other doses, and the other elements and quantities are unchecked at this one. No measured shift was compared for W.", "limits": "There is no silicon channel, gate metal or fixed charge, and the layer was put at the interface by hand. The potentials have no explicit long-range electrostatics. PET-MAD's energies favour large dipoles more than r²SCAN's do, so it probably exaggerates differences between layers. The slab's free faces can set its gap. The melt's height is fixed by an assumed volume for each oxide, which the added thickness mostly repeats.", "note": "This is one small glass. Its step scatters from glass to glass by 0.6 to 1.2 V, depending on the layer, so only the mean of many is a prediction. A state's shares are as the DFT code divides it among the atoms, and another division would give other shares.", "zero_of_the_shifts": "The blank only adds HfO₂ to HfO₂, which should shift nothing, yet its vacuum step lies 0.21 ± 0.05 V from that of the stack with no layer, for an unknown cause. So the zero of these shifts is unsure by about that much, and those from the blank were mostly more negative than the measured ones. This layer's mean shift is negative from the blank and positive from the stack with no layer, so the calculation doesn't show which way it moves a threshold.", "threshold_shift_of_all_cells_V": {"mean": -0.189, "standard_error": 0.075, "cells": 126, "mean_from_the_stack_with_no_layer": 0.023}, "r2SCAN": {"vacuum_step_hafnia_less_silica_eV": -1.36, "slab_gap_eV": 2.835, "highest_filled_state_shares": {"O": 0.95, "Si": 0.0, "Hf": 0.05, "W": 0.0}, "lowest_empty_state_shares": {"O": 0.37, "Si": 0.0, "Hf": 0.07, "W": 0.56}, "threshold_shift_V": 0.172, "largest_force_left_eV_per_angstrom": 0.416, "dopants": {"W": {"effective_coordination_number": 4.87, "oxygen_bond_angstrom": 1.861, "share_of_its_oxygens_on_Si": 0.18, "share_of_its_oxygens_on_Hf": 0.77}}, "Si_O_Si_bridges": 41, "oxygens_on_one_Si": 14, "O_O_bonds": 0}, "structure_from_the_learned_potentials": {"cell_angstrom": [10.5, 10.5, 29.0], "elements": "O O O O O O Si O O O O O Si Si O O Si O O Si O O Si Si O O O Si O Si Si O O O O O Si O O O Si O O Si Si Si O Si Si Si Si Si O O Si Si O O O O O Si O O Si O O O O O O O Hf O Hf Hf O Hf Hf Hf O Hf O O O O O O O Hf Hf O Hf Hf O O O O Hf O O O Hf O O O O Hf O O O O O Hf O O O Hf Hf Hf O Hf O O O Hf Hf O O O O O O O O O O Hf Hf O O O Hf O W O O O O W W O O O O O O W O O", "tags": "1101110100001111010000111111010101100110101000101111100111111001100000012111212122221221212121112122112121121112211121111222212211221222212111221111111111111111", "positions_angstrom": [[1.022, 1.248, 16.189], [1.185, 9.676, 14.699], [5.738, 10.232, 6.443], [4.374, 1.037, 10.89], [5.354, 5.411, 16.213], [6.522, 2.541, 11.246], [6.43, 6.566, 7.671], [0.857, 1.601, 13.493], [1.25, 0.537, 7.556], [0.655, 1.933, 5.435], [3.642, 8.702, 6.881], [6.142, 5.999, 9.193], [7.537, 5.412, 12.671], [5.125, 6.851, 10.152], [10.073, 1.237, 9.191], [5.573, 1.429, 13.271], [0.728, 7.141, 8.072], [2.222, 1.81, 9.626], [9.621, 7.134, 5.525], [8.644, 1.46, 8.41], [10.139, 5.967, 7.829], [3.02, 0.403, 5.763], [4.603, 4.873, 12.592], [9.552, 9.41, 12.284], [3.779, 5.402, 13.905], [9.201, 2.299, 11.87], [7.241, 6.898, 12.158], [3.948, 4.818, 15.438], [0.461, 9.756, 5.33], [5.039, 8.66, 14.307], [0.999, 1.764, 8.592], [4.549, 5.964, 11.379], [2.16, 6.698, 7.42], [0.993, 7.531, 9.619], [8.185, 4.57, 11.44], [4.944, 6.432, 6.957], [1.363, 0.512, 5.939], [8.08, 2.656, 9.38], [8.121, 9.193, 11.563], [7.773, 0.113, 8.184], [3.326, 0.598, 9.752], [8.379, 9.39, 6.014], [9.22, 2.534, 14.596], [7.14, 9.61, 7.071], [4.124, 10.233, 6.82], [3.674, 7.267, 7.592], [6.135, 4.708, 13.085], [10.28, 2.947, 6.42], [1.55, 0.787, 14.722], [6.758, 8.4, 11.856], [1.428, 8.702, 10.646], [8.026, 3.003, 10.976], [4.302, 3.291, 15.247], [0.056, 8.493, 7.476], [9.87, 8.713, 6.024], [5.13, 2.084, 11.88], [0.161, 9.616, 11.107], [3.119, 0.844, 14.634], [5.812, 9.109, 12.956], [1.288, 6.744, 14.733], [9.283, 0.153, 13.278], [9.252, 5.818, 6.473], [8.962, 2.128, 6.958], [5.819, 8.252, 10.564], [9.72, 1.717, 13.293], [9.746, 4.379, 5.829], [3.961, 7.389, 9.187], [6.796, 8.162, 7.734], [7.65, 5.815, 6.878], [4.055, 0.388, 8.314], [0.745, 3.134, 7.736], [2.562, 9.717, 10.115], [5.173, 6.634, 22.14], [1.723, 1.525, 20.019], [9.63, 2.321, 16.543], [5.202, 5.924, 18.183], [5.172, 2.75, 23.613], [6.764, 8.329, 19.473], [3.423, 4.046, 23.243], [4.886, 1.48, 15.088], [1.673, 2.75, 23.615], [6.924, 9.297, 23.241], [10.423, 0.267, 21.855], [6.923, 2.796, 21.659], [8.804, 9.083, 19.175], [5.176, 8.002, 23.611], [5.173, 10.442, 23.665], [2.65, 4.949, 16.404], [3.421, 2.795, 21.658], [3.466, 8.23, 19.442], [3.423, 9.296, 23.241], [0.196, 9.12, 17.597], [6.921, 4.046, 23.243], [10.447, 2.71, 19.555], [5.208, 7.962, 17.875], [10.278, 1.185, 18.297], [3.423, 0.268, 21.851], [8.938, 0.317, 16.162], [8.671, 6.632, 22.141], [10.426, 8.046, 21.654], [5.154, 9.59, 19.669], [8.641, 1.674, 20.115], [10.423, 9.294, 23.242], [1.624, 6.77, 20.004], [3.424, 5.519, 21.854], [10.315, 6.366, 18.21], [5.106, 1.957, 19.942], [1.673, 6.632, 22.139], [3.082, 1.799, 18.064], [8.962, 4.168, 19.744], [6.748, 4.638, 18.937], [8.674, 8.001, 23.612], [8.673, 10.443, 23.67], [7.083, 2.671, 19.361], [0.196, 3.711, 17.704], [8.489, 5.026, 16.807], [10.424, 2.794, 21.661], [1.565, 0.257, 18.178], [0.071, 8.045, 19.548], [1.645, 5.325, 18.111], [3.161, 9.566, 17.75], [5.174, 1.383, 22.14], [3.424, 8.045, 21.656], [1.673, 5.192, 23.666], [5.173, 5.192, 23.667], [7.344, 6.384, 15.632], [1.673, 1.382, 22.142], [8.674, 2.751, 23.616], [8.001, 2.488, 17.647], [7.104, 9.676, 17.772], [8.669, 5.192, 23.669], [6.922, 5.518, 21.853], [3.245, 6.58, 18.24], [6.927, 8.047, 21.655], [1.673, 8.0, 23.61], [6.926, 0.27, 21.853], [1.674, 10.441, 23.668], [5.109, 10.039, 17.496], [10.422, 4.046, 23.245], [5.954, 7.444, 14.817], [5.232, 6.883, 20.064], [8.603, 6.791, 20.016], [8.675, 1.383, 22.144], [10.421, 5.518, 21.855], [8.87, 9.404, 17.177], [5.182, 9.824, 15.442], [7.229, 6.8, 17.971], [4.188, 4.149, 18.791], [4.159, 3.401, 12.069], [3.404, 2.743, 19.532], [1.561, 8.114, 13.778], [5.516, 1.378, 17.021], [10.205, 8.208, 13.171], [8.268, 5.593, 14.105], [3.457, 8.342, 14.098], [8.568, 8.034, 16.072], [1.632, 9.342, 19.705], [8.571, 5.489, 18.55], [1.999, 7.899, 11.955], [1.834, 3.959, 19.621]]}, "structure_after_r2SCAN": {"cell_angstrom": [10.5, 10.5, 29.0], "elements": "O O O O O O Si O O O O O Si Si O O Si O O Si O O Si Si O O O Si O Si Si O O O O O Si O O O Si O O Si Si Si O Si Si Si Si Si O O Si Si O O O O O Si O O Si O O O O O O O Hf O Hf Hf O Hf Hf Hf O Hf O O O O O O O Hf Hf O Hf Hf O O O O Hf O O O Hf O O O O Hf O O O O O Hf O O O Hf Hf Hf O Hf O O O Hf Hf O O O O O O O O O O Hf Hf O O O Hf O W O O O O W W O O O O O O W O O", "tags": "1101110100001111010000111111010101100110101000101111100111111001100000012111212122221221212121112122112121121112211121111222212211221222212111221111111111111111", "positions_angstrom": [[0.706, 0.816, 16.236], [1.143, 9.401, 14.68], [5.738, 10.232, 6.443], [4.363, 0.901, 10.91], [4.984, 5.192, 16.177], [6.654, 2.124, 11.527], [6.43, 6.566, 7.671], [0.861, 1.385, 13.584], [1.25, 0.537, 7.556], [0.655, 1.933, 5.435], [3.642, 8.702, 6.881], [6.142, 5.999, 9.193], [7.466, 5.28, 12.74], [5.084, 6.785, 10.169], [10.071, 1.257, 9.188], [5.261, 1.232, 13.424], [0.728, 7.141, 8.072], [2.224, 1.789, 9.631], [9.621, 7.134, 5.525], [8.644, 1.46, 8.41], [10.139, 5.967, 7.829], [3.02, 0.403, 5.763], [4.522, 4.741, 12.582], [9.556, 9.251, 12.207], [3.546, 5.082, 13.852], [9.334, 2.186, 11.835], [7.235, 6.758, 12.176], [3.623, 4.535, 15.407], [0.461, 9.756, 5.33], [5.008, 8.509, 14.318], [0.999, 1.764, 8.592], [4.504, 5.847, 11.372], [2.16, 6.698, 7.42], [0.97, 7.482, 9.618], [8.04, 4.373, 11.53], [4.944, 6.432, 6.957], [1.363, 0.512, 5.939], [7.998, 2.569, 9.438], [8.128, 9.019, 11.494], [7.773, 0.113, 8.184], [3.315, 0.563, 9.74], [8.379, 9.39, 6.014], [9.099, 2.272, 14.536], [7.14, 9.61, 7.071], [4.124, 10.233, 6.82], [3.674, 7.267, 7.592], [6.018, 4.681, 13.22], [10.28, 2.947, 6.42], [1.438, 0.503, 14.828], [6.769, 8.271, 11.904], [1.441, 8.662, 10.603], [8.031, 2.808, 11.056], [4.178, 3.04, 15.329], [0.056, 8.493, 7.476], [9.87, 8.713, 6.024], [5.118, 1.88, 11.959], [0.177, 9.565, 11.076], [3.001, 0.635, 15.047], [5.926, 9.008, 13.074], [1.319, 6.475, 14.522], [9.27, -0.023, 13.209], [9.252, 5.818, 6.473], [8.962, 2.128, 6.958], [5.744, 8.164, 10.679], [9.741, 1.523, 13.259], [9.746, 4.379, 5.829], [3.961, 7.389, 9.187], [6.796, 8.162, 7.734], [7.65, 5.815, 6.878], [4.055, 0.388, 8.314], [0.745, 3.134, 7.736], [2.539, 9.681, 10.04], [4.706, 6.056, 22.106], [1.265, 0.964, 19.97], [9.37, 1.864, 16.459], [4.777, 5.446, 18.183], [4.706, 2.172, 23.579], [6.439, 7.811, 19.474], [2.956, 3.468, 23.209], [4.796, 1.255, 15.304], [1.206, 2.173, 23.581], [6.458, 8.72, 23.206], [9.956, -0.31, 21.82], [6.456, 2.219, 21.624], [8.473, 8.555, 19.22], [4.709, 7.425, 23.577], [4.706, 9.865, 23.631], [2.326, 4.567, 16.38], [2.954, 2.218, 21.624], [3.127, 7.788, 19.452], [2.956, 8.719, 23.206], [-0.134, 8.601, 17.58], [6.454, 3.469, 23.209], [9.908, 2.119, 19.516], [4.874, 7.553, 17.881], [9.805, 0.55, 18.257], [2.956, -0.309, 21.817], [8.6, -0.129, 16.058], [8.204, 6.055, 22.107], [9.96, 7.469, 21.62], [4.803, 9.1, 19.722], [8.084, 1.154, 20.019], [9.957, 8.716, 23.208], [1.161, 6.13, 19.984], [2.958, 4.941, 21.82], [9.911, 5.81, 18.183], [4.554, 1.415, 19.944], [1.206, 6.055, 22.104], [2.628, 1.364, 18.021], [8.631, 3.707, 19.715], [6.315, 4.003, 18.793], [8.207, 7.424, 23.578], [8.206, 9.866, 23.636], [6.496, 1.971, 19.015], [-0.108, 3.148, 17.7], [8.115, 4.541, 16.756], [9.957, 2.216, 21.627], [1.178, -0.252, 18.186], [-0.303, 7.485, 19.515], [1.293, 4.802, 18.182], [2.845, 9.164, 17.785], [4.708, 0.806, 22.106], [2.958, 7.468, 21.622], [1.206, 4.614, 23.632], [4.706, 4.615, 23.633], [7.018, 5.998, 15.651], [1.206, 0.805, 22.108], [8.208, 2.174, 23.581], [7.746, 2.056, 17.518], [6.797, 9.313, 17.886], [8.203, 4.614, 23.635], [6.455, 4.941, 21.819], [2.842, 6.19, 18.23], [6.46, 7.469, 21.621], [1.206, 7.423, 23.576], [6.459, -0.307, 21.818], [1.207, 9.864, 23.634], [4.788, 9.608, 17.593], [9.955, 3.469, 23.21], [5.779, 7.199, 14.802], [4.831, 6.373, 20.028], [8.135, 6.248, 19.982], [8.208, 0.806, 22.11], [9.954, 4.941, 21.821], [8.561, 9.061, 17.234], [5.116, 9.604, 15.542], [6.805, 6.265, 17.963], [3.65, 3.735, 18.826], [4.249, 3.27, 11.968], [2.908, 2.259, 19.531], [1.558, 7.912, 13.672], [5.333, 1.07, 17.43], [10.216, 8.02, 13.043], [8.186, 5.43, 14.173], [3.443, 8.232, 14.011], [8.197, 7.639, 16.23], [1.259, 8.772, 19.696], [8.157, 4.949, 18.515], [2.056, 7.83, 11.866], [1.336, 3.413, 19.702]]}, "run_times": ["melt and quench of 2 cells with the learned potential PET-MAD, 64 runs (160 atoms): 2,167 to 4,503 s each on 4 vCPUs (AMD EPYC, Intel Xeon).", "r²SCAN relaxation, 128 runs (160 atoms): 120 to 863 s each on 16 vCPUs (AMD EPYC, Intel Xeon).", "HSE06 single point, 4 runs (160 atoms): 440 to 1,287 s each on 16 vCPUs (AMD EPYC, Intel Xeon)."]}